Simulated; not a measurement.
{"fragment": "CH3CH2CH2CH3", "formula": "C4H10", "face": "Mo(110)", "about": "Part of a network of reactions for the thermal atomic layer deposition of Mo on itself. The slab was cut from the crystal at rev-vdW-DF2's lattice (a = 3.149 Å), and is 6.7 Å thick, with its lowest 50% of atoms held. In rev-vdW-DF2's tests of this slab with Cl, CO and an adatom, a finer k-mesh than the energies' moved an energy of adsorption by up to 0.03 eV (1.5%), a wider cell (where the site was the same) by 0.02 eV (0.8%), and more held layers by 0.02 eV (0.9%), where the percentages are of those energies' mean size. ", "method": "Plane-wave PAW DFT. rev-vdW-DF2 made the structures and vibrations, from starts that learned potentials proposed, and r²SCAN+rVV10, optB88-vdW and RPBE are single points on those structures. optB88-vdW is close kin to rev-vdW-DF2, so their agreement shows little, and RPBE has no dispersion, so it binds large fragments too weakly. A star marks what is adsorbed. Each fragment is alone in its cell on a clean face, where a film that grows is crowded and rough. Energies are electronic, with no zero-point energy unless they say so. The slab is Mo64, with its lowest 32 atoms held, in a cell of 1.12 nm² by 25 Å, with a dipole correction. Its k-mesh is 2×2 shifted for structures and 3×3 for energies, which are extrapolated from a Gaussian smearing of 0.2 eV. Each energy had a search for lower electronic states. rev-vdW-DF2's also tested for a magnet, and the other methods have spin only where it found one. Free molecules and solids were relaxed in rev-vdW-DF2 too, in cells and meshes of their own, and each method has one cutoff for them and the slab. Atoms count as bonded within 1.22 times the sum of their covalent radii plus 0.1 Å, and hollows of different stacking aren't told apart. Wavenumbers are with the slab held still, so by the reduced mass the stretch of a bond to one of its atoms is too low, by up to about half where that atom is much the lighter.", "search": "The learned potential PET-MAD relaxed 112 starts, which were made by docking it at random sites. It then tried 64 changes to the lowest. Another learned potential relaxed 144 more starts. DFT relaxed 5 of the proposed structures.", "known_errors": ["Against 9 binding energies of H, O and small molecules on Ru, Rh and Ir, derived from measurements, the mean absolute error was 0.33 eV (29% of the mean size) in rev-vdW-DF2, 0.49 (43%) in r²SCAN+rVV10, 0.33 (29%) in optB88-vdW and 0.29 (25%) in RPBE. In rev-vdW-DF2, all of them were too strong. RPBE's error is mostly that of NH₃ and two alkanes, which it binds too weakly or not at all. In rev-vdW-DF2, 7 differences between them of over 0.2 eV (0.61 on average) were 25% off, and 100% had the right sign. So rev-vdW-DF2 missed our pass mark (0.2 eV and 25%, with differences under 50% off and 85% right in sign). Trends between faces are barely tested. No measured case had a halogen, a precursor or a large ligand, or was on Mo or a compound.", "A random 75 early fragments were searched again, about three times as hard and from another seed. In rev-vdW-DF2 that found a state over 0.1 eV lower (3% of a mean formation energy) in 6 of them, by at most 0.8 eV. The larger ones among them had had about 50 to 65 starts on PET-MAD, where later ones have 112."], "adsorption_energy_eV": {"reaction": "CH3CH2CH2CH3(g) → CH3CH2CH2CH3*", "rev-vdW-DF2": -0.48, "r²SCAN+rVV10": -0.59, "optB88-vdW": -0.56, "RPBE": 0.36, "range": "0.95 eV, 191% of their mean size (0.11 eV without RPBE)", "signs": "differ, but only by RPBE's"}, "formation_energy_eV": {"reaction": "4 CH4(g) → CH3CH2CH2CH3* + 3 H2(g)", "rev-vdW-DF2": 1.47, "r²SCAN+rVV10": 1.62, "optB88-vdW": 1.4, "RPBE": 2.74, "range": "1.34 eV, 74% of their mean size (0.22 eV without RPBE)", "signs": "agree"}, "desorption": {"about": "Whole, by detailed balance with an ideal gas, assuming that every collision sticks with no barrier, on 15 sites a nm². It may react sooner. The adsorbate's atoms vibrate harmonically on a rigid slab, with imaginary modes and those under 50 cm⁻¹ raised to that, which understates the entropy of what is loosely bound.", "°C": [200, 300, 400], "rev-vdW-DF2_zero_point_change_on_adsorbing_eV": -0.05, "free_energy_of_adsorption_at_10_Pa_eV": {"rev-vdW-DF2": [0.62, 0.85, 1.07], "r²SCAN+rVV10": [0.51, 0.74, 0.96], "optB88-vdW": [0.54, 0.77, 1.0]}, "log10_rate_constant_per_s": {"rev-vdW-DF2": [10.6, 11.4, 12.0], "r²SCAN+rVV10": [9.4, 10.5, 11.1], "optB88-vdW": [9.8, 10.8, 11.4], "range": [1.2, 0.9, 0.9]}, "unbound_at_this_structure_or_too_weakly_bound_for_a_rate_in": ["RPBE"]}, "in_rev-vdW-DF2": {"bonded": "no bond to the slab", "bonds_to_the_slab_Å": "none, and the nearest contact is 2.46 Å", "own_bonds_Å": {"C1–C5": 1.52, "C5–C8": 1.52, "C8–C11": 1.52}, "bader_charge_e": -0.09, "bader_charges_e": {"C1": 0.02, "C5": 0.05, "C8": 0.05, "C11": 0.02}, "work_function_eV": {"clean": 4.84, "with_it": 4.25}, "largest_move_of_a_slab_atom_Å": 0.02, "wavenumbers_cm-1": "20 46 54 68 82 138 165 242 262 277 420 667 751 822 902 944 1002 1046 1126 1131 1205 1225 1271 1327 1343 1344 1384 1401 1417 1418 1434 1436 2698 2711 2816 2820 2929 2935 2960 2964 3007 3007", "poses_and_their_eV_above_it_on_the_structures_mesh": [["no bond to the slab", 0.0], ["no bond to the slab", 0.02], ["H to 1 Mo", 0.06]], "structure_Å": "C1 0.00 0.00 3.44; H2 -0.58 0.42 2.59; H3 -0.50 0.35 4.36; H4 -0.08 -1.10 3.39; C5 1.45 0.47 3.38; H6 2.02 0.04 4.22; H7 1.94 0.05 2.47; C8 1.60 1.98 3.38; H9 1.11 2.39 2.46; H10 1.02 2.42 4.21; C11 3.05 2.45 3.44; H12 3.64 2.03 2.60; H13 3.54 2.11 4.37; H14 3.13 3.55 3.39"}, "run_times": ["a search for a fragment's poses with the learned potential PET-MAD (78 atoms): 337 s on 16 vCPUs (AMD EPYC).", "relaxations with a learned potential, and not DFT (78 atoms): 36 s on one shared H100.", "rev-vdW-DF2 relaxation of a slab, 6 runs (64 to 78 atoms): 29 to 320 s each on 16 vCPUs (AMD EPYC).", "rev-vdW-DF2 single point on a slab, with a search for lower electronic states, 3 runs (64 to 78 atoms): 20 to 281 s each on 16 vCPUs (AMD EPYC).", "r²SCAN+rVV10 single point on a slab, with a search for lower electronic states, 2 runs (64 to 78 atoms): 138 to 166 s each on 16 vCPUs (AMD EPYC).", "optB88-vdW single point on a slab, with a search for lower electronic states, 2 runs (64 to 78 atoms): 41 to 59 s each on 16 vCPUs (AMD EPYC).", "RPBE single point on a slab, with a search for lower electronic states, 2 runs (64 to 78 atoms): 45 to 52 s each on 16 vCPUs (AMD EPYC).", "rev-vdW-DF2 force constants of an adsorbate by finite differences in the DFT code, 3 runs (78 atoms): 323 to 556 s each on 16 vCPUs (AMD EPYC)."]}